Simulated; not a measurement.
{"material": "amorphous Ta₀.₈Y₀.₂O₂.₃ on Si", "family": "amorphous insulators on silicon, germanium and other cubic channels", "design": {"channel": "Si", "host": "Ta", "guest": "Y", "share": 0.2, "nitrogen": 0}, "what": "one periodic stack of amorphous Ta₀.₈Y₀.₂O₂.₃ and Si(001), with two interfaces", "formula": "Ta27Y7O94Si88", "method": "A stack is periodic, with two abrupt interfaces on Si(001), and has no native oxide, interlayer, hydrogen or fixed charge. The insulator has just enough extra anions to take the electrons of the faces' cut bonds. The insulator was melted and quenched between the faces by the learned potential PET-MAD, with every mass set to 25 u, under restraints that keep the channel whole, its back bonds free of anions, the anions apart and the film unpolarised. Then r²SCAN relaxed it for up to about eight steps at one k-point, with the channel's inner planes held, and lined up the two sides by the potentials at their atoms. The insulator's edges are medians over 6 cells of the glass alone, which PET-MAD quenched and r²SCAN relaxed. They are from PBE0 with 1/ε∞ of exact exchange, in one snapshot of PET-MAD's zero-point and 300 K vibrations. The channel's edges are HSE06's at r²SCAN's lattice, with the valence edge raised as spin–orbit coupling raises r²SCAN's. The code is our DFT code, but for the channel's lattice and spin–orbit shift and the glass's ε∞, which are VASP's.", "check_against_measurements": {"summary": "This method failed its check, against internal photoemission from one group on 12 channels and photoemission from seven groups on silicon. Between channels, a change in the insulator's conduction edge over the channel's valence edge was 0.68 eV off (root mean square), where 0.5 was allowed and predicting no change gives 0.70. A change of insulator was 0.69 eV off for electrons, against 0.64, and 0.87 for holes, against 0.92. Without silica, both were about twice as far off as predicting no change. Against internal photoemission, the conduction edges of insulators other than silica lay 0.5 eV too low on silicon, on average, and 0.5 eV too high on germanium. Barriers for holes were 0.7 eV too high on average, and Al₂O₃'s and HfO₂'s on silicon 0.9 to 2.3 eV too high. Nine of the alloy channels weren't compared, SiGe among them. The channel's gap, which the barrier for electrons subtracts, is unchecked, as are the density, the permittivity and the bonds.", "properties": {}}, "caveats": ["The potential feels no long-range field, and it sets where the ions near the interface end up, and so the interface's dipole. Melting eight pairs again in r²SCAN moved their mean barriers by up to 0.7 eV, and the standard errors leave that out.", "A stack has a gap if r²SCAN gives it over 0.3 eV at its one k-point. The others are averaged in, and the mean is unsound if they are the majority.", "By our own rule, a cell is partly crystallised if its cations' strongest Bragg peak is over half a perfect crystal's. Glassy ones have 0.15 to 0.4 of it, and some lie between.", "The hybrid's gaps of these glasses can miss those of real films by about 2 eV either way. Silica's is 9.9 eV against a measured 8.9 (Afanas'ev and Stesmans, 2000)."], "against_photoemission": "This very pair wasn't compared. In the check's Ta₂O₅ on Si, the barrier for holes is 0.53 eV above one group's measured value. This design may miss by another amount.", "this_stack": {"electron_barrier_ev": 0.691, "hole_barrier_ev": 3.763, "r2scan_gap_at_one_k_point_ev": 0.734}, "mean_of_all_stacks": {"electron_barrier_ev": 0.759, "hole_barrier_ev": 3.694, "percent_with_a_gap": 90.0}, "partly_crystallised": false, "strongest_bragg_peak_of_the_cations": 0.23, "mean_atom_of_the_channel_faces": {"bonds_to_insulator_anions": 2.062, "bonds_to_insulator_cations": 0.0, "bonds_along_the_face": 0.0, "share_with_under_four_bonds": 0.0}, "largest_force_left_ev_angstrom": 0.059, "quench_ps": 14.1, "structure_from_learned_potential": {"lattice_angstrom": [[10.88, 0.0, 0.0], [0.0, 10.88, 0.0], [0.0, 0.0, 32.959]], "sites_fractional": [["Si", 0.9699, 0.9814, 0.4168], ["Si", 0.2508, 0.2816, 0.4177], ["Si", 0.0234, 0.5376, 0.4227], ["Si", 0.2432, 0.7236, 0.412], ["Si", 0.5225, 0.0262, 0.4186], ["Si", 0.746, 0.2134, 0.4164], ["Si", 0.4804, 0.4592, 0.4139], ["Si", 0.7724, 0.7688, 0.4157], ["Si", 0.1187, 0.3852, 0.372], ["Si", 0.369, 0.1295, 0.378], ["Si", 0.1236, 0.873, 0.3764], ["Si", 0.3852, 0.6166, 0.3722], ["Si", 0.6319, 0.3607, 0.3749], ["Si", 0.8745, 0.1144, 0.3697], ["Si", 0.625, 0.8773, 0.3753], ["Si", 0.8784, 0.6243, 0.374], ["Si", 0.0007, 0.2503, 0.3314], ["Si", 0.2493, 0.0003, 0.3339], ["Si", 0.0008, 0.7508, 0.3316], ["Si", 0.2508, 0.4994, 0.3303], ["Si", 0.4979, 0.2459, 0.3322], ["Si", 0.7455, 0.9957, 0.3297], ["Si", 0.5035, 0.7508, 0.3319], ["Si", 0.7498, 0.4978, 0.3329], ["Si", 0.125, 0.125, 0.2888], ["Si", 0.375, 0.375, 0.2888], ["Si", 0.125, 0.625, 0.2888], ["Si", 0.375, 0.875, 0.2888], ["Si", 0.625, 0.125, 0.2888], ["Si", 0.875, 0.375, 0.2888], ["Si", 0.625, 0.625, 0.2888], ["Si", 0.875, 0.875, 0.2888], ["Si", 0.0, 0.0, 0.2476], ["Si", 0.25, 0.25, 0.2476], ["Si", 0.0, 0.5, 0.2476], ["Si", 0.25, 0.75, 0.2476], ["Si", 0.5, 0.0, 0.2476], ["Si", 0.75, 0.25, 0.2476], ["Si", 0.5, 0.5, 0.2476], ["Si", 0.75, 0.75, 0.2476], ["Si", 0.125, 0.375, 0.2063], ["Si", 0.375, 0.125, 0.2063], ["Si", 0.125, 0.875, 0.2063], ["Si", 0.375, 0.625, 0.2063], ["Si", 0.625, 0.375, 0.2063], ["Si", 0.875, 0.125, 0.2063], ["Si", 0.625, 0.875, 0.2063], ["Si", 0.875, 0.625, 0.2063], ["Si", 0.0, 0.25, 0.165], ["Si", 0.25, 0.0, 0.165], ["Si", 0.0, 0.75, 0.165], ["Si", 0.25, 0.5, 0.165], ["Si", 0.5, 0.25, 0.165], ["Si", 0.75, 0.0, 0.165], ["Si", 0.5, 0.75, 0.165], ["Si", 0.75, 0.5, 0.165], ["Si", 0.125, 0.125, 0.1238], ["Si", 0.375, 0.375, 0.1238], ["Si", 0.125, 0.625, 0.1238], ["Si", 0.375, 0.875, 0.1238], ["Si", 0.625, 0.125, 0.1238], ["Si", 0.875, 0.375, 0.1238], ["Si", 0.625, 0.625, 0.1238], ["Si", 0.875, 0.875, 0.1238], ["Si", 0.0021, 0.0036, 0.0817], ["Si", 0.2487, 0.2488, 0.0816], ["Si", 0.9974, 0.5051, 0.0828], ["Si", 0.2467, 0.7498, 0.0814], ["Si", 0.4967, 0.0052, 0.0818], ["Si", 0.7481, 0.2494, 0.0807], ["Si", 0.4996, 0.5017, 0.0821], ["Si", 0.7457, 0.7496, 0.0833], ["Si", 0.125, 0.3819, 0.0428], ["Si", 0.37, 0.1246, 0.0378], ["Si", 0.1266, 0.88, 0.0393], ["Si", 0.3742, 0.6247, 0.0402], ["Si", 0.6159, 0.3738, 0.0394], ["Si", 0.8823, 0.1302, 0.0389], ["Si", 0.6221, 0.8756, 0.0429], ["Si", 0.865, 0.6241, 0.0412], ["Si", 0.9881, 0.2842, 0.9984], ["Si", 0.2714, 0.9784, 0.9939], ["Si", 0.9699, 0.7749, 0.0045], ["Si", 0.2664, 0.482, 0.9992], ["Si", 0.4723, 0.2703, 0.9962], ["Si", 0.7681, 0.9802, 0.0038], ["Si", 0.4808, 0.77, 0.0009], ["Si", 0.7625, 0.476, 0.9989], ["Ta", 0.1008, 0.5913, 0.7443], ["O", 0.8965, 0.1186, 0.8202], ["O", 0.4253, 0.8015, 0.6194], ["Ta", 0.605, 0.6039, 0.9178], ["O", 0.0416, 0.0777, 0.6271], ["O", 0.1169, 0.9711, 0.8164], ["O", 0.1527, 0.7004, 0.6102], ["O", 0.6328, 0.1228, 0.4322], ["O", 0.825, 0.5251, 0.5964], ["O", 0.5028, 0.7158, 0.5043], ["O", 0.708, 0.515, 0.954], ["O", 0.4756, 0.9203, 0.545], ["Y", 0.7099, 0.4201, 0.7991], ["Ta", 0.2639, 0.0027, 0.7889], ["Y", 0.4586, 0.9542, 0.6659], ["Ta", 0.4304, 0.7168, 0.7617], ["O", 0.513, 0.0578, 0.7181], ["O", 0.215, 0.1779, 0.6737], ["O", 0.8734, 0.3297, 0.7736], ["Ta", 0.4482, 0.4864, 0.8504], ["Ta", 0.1287, 0.0282, 0.6816], ["O", 0.5406, 0.7019, 0.9619], ["O", 0.9113, 0.3694, 0.8555], ["O", 0.9602, 0.0056, 0.8902], ["O", 0.8795, 0.7576, 0.627], ["O", 0.0731, 0.5375, 0.801], ["O", 0.7047, 0.7042, 0.455], ["O", 0.5713, 0.1354, 0.8013], ["O", 0.0097, 0.4203, 0.4569], ["O", 0.8724, 0.3783, 0.99], ["O", 0.6178, 0.6604, 0.5974], ["O", 0.6934, 0.7249, 0.8949], ["O", 0.9606, 0.6271, 0.4614], ["Ta", 0.4292, 0.2, 0.8323], ["O", 0.3301, 0.0568, 0.8495], ["O", 0.6588, 0.4348, 0.6558], ["O", 0.4191, 0.7856, 0.7095], ["O", 0.9649, 0.6732, 0.883], ["O", 0.3074, 0.7813, 0.4526], ["Ta", 0.567, 0.8378, 0.5869], ["O", 0.1695, 0.2448, 0.4586], ["O", 0.4339, 0.5576, 0.9042], ["O", 0.4097, 0.6102, 0.8154], ["O", 0.3776, 0.8715, 0.9873], ["O", 0.0655, 0.2681, 0.9576], ["O", 0.3662, 0.8626, 0.7891], ["O", 0.7263, 0.8157, 0.5551], ["Ta", 0.7677, 0.705, 0.766], ["O", 0.3566, 0.3671, 0.9805], ["O", 0.8594, 0.3056, 0.6862], ["Ta", 0.9675, 0.5271, 0.8451], ["O", 0.4466, 0.5569, 0.6532], ["Ta", 0.0371, 0.2034, 0.5889], ["O", 0.1576, 0.6068, 0.4252], ["O", 0.7902, 0.5805, 0.5211], ["O", 0.7729, 0.0777, 0.7442], ["O", 0.4314, 0.3694, 0.6028], ["O", 0.4755, 0.5498, 0.7364], ["Y", 0.8236, 0.8555, 0.8688], ["O", 0.1012, 0.6734, 0.6903], ["O", 0.5409, 0.2175, 0.957], ["O", 0.1144, 0.4992, 0.8848], ["O", 0.0874, 0.4244, 0.7261], ["Y", 0.94, 0.9889, 0.7695], ["O", 0.2553, 0.6489, 0.7529], ["O", 0.9902, 0.907, 0.6935], ["Ta", 0.828, 0.4336, 0.6447], ["O", 0.5577, 0.4978, 0.4557], ["O", 0.8317, 0.8419, 0.8024], ["Ta", 0.4839, 0.5324, 0.5914], ["O", 0.3407, 0.6019, 0.5714], ["Ta", 0.621, 0.1484, 0.7471], ["Ta", 0.5235, 0.4461, 0.6955], ["O", 0.4659, 0.9696, 0.4615], ["O", 0.8679, 0.8752, 0.9888], ["O", 0.25, 0.8139, 0.5302], ["O", 0.023, 0.1386, 0.7281], ["O", 0.6127, 0.3202, 0.7329], ["O", 0.8372, 0.2465, 0.455], ["O", 0.5271, 0.1818, 0.8796], ["Ta", 0.0017, 0.235, 0.4795], ["O", 0.1908, 0.2725, 0.5981], ["O", 0.1069, 0.1982, 0.8775], ["O", 0.4152, 0.1154, 0.6272], ["O", 0.6212, 0.5016, 0.8649], ["O", 0.3386, 0.3425, 0.8621], ["O", 0.2245, 0.0267, 0.9507], ["Ta", 0.6512, 0.1237, 0.9163], ["O", 0.9452, 0.3596, 0.5228], ["O", 0.1905, 0.9866, 0.7375], ["O", 0.0242, 0.7103, 0.9635], ["O", 0.368, 0.3713, 0.4309], ["Ta", 0.1106, 0.651, 0.9185], ["O", 0.0018, 0.0691, 0.4558], ["Y", 0.2008, 0.3392, 0.9155], ["O", 0.1355, 0.534, 0.5259], ["Ta", 0.9648, 0.2986, 0.7292], ["O", 0.5996, 0.7476, 0.7756], ["O", 0.1974, 0.7805, 0.901], ["O", 0.7245, 0.5469, 0.7502], ["Ta", 0.3331, 0.2537, 0.6354], ["O", 0.7, 0.0377, 0.9652], ["O", 0.8934, 0.5578, 0.6757], ["Ta", 0.8245, 0.6899, 0.5762], ["Y", 0.2918, 0.7079, 0.6594], ["O", 0.2433, 0.9193, 0.6626], ["O", 0.8701, 0.8754, 0.4312], ["O", 0.5633, 0.5022, 0.5407], ["Ta", 0.9307, 0.7442, 0.6826], ["O", 0.9837, 0.6862, 0.5495], ["O", 0.6219, 0.9395, 0.626], ["O", 0.5129, 0.3624, 0.8131], ["O", 0.6836, 0.9871, 0.8858], ["Ta", 0.1804, 0.6768, 0.5568], ["Ta", 0.9358, 0.1719, 0.8704], ["Ta", 0.3981, 0.85, 0.4974], ["O", 0.9231, 0.3101, 0.6113], ["Ta", 0.6285, 0.5983, 0.4945], ["O", 0.0284, 0.153, 0.5336], ["Ta", 0.9662, 0.5264, 0.5078], ["Y", 0.1721, 0.9905, 0.8878], ["O", 0.7937, 0.2125, 0.9049], ["O", 0.7811, 0.7739, 0.712], ["O", 0.2035, 0.5323, 0.9563], ["O", 0.3275, 0.1663, 0.7835], ["O", 0.8268, 0.5914, 0.818], ["O", 0.4026, 0.331, 0.6841], ["O", 0.9595, 0.6956, 0.7491]]}, "structure_after_r2scan": {"lattice_angstrom": [[10.88, 0.0, 0.0], [0.0, 10.88, 0.0], [0.0, 0.0, 32.959]], "sites_fractional": [["Si", 0.9692, 0.9825, 0.4139], ["Si", 0.2503, 0.2821, 0.4145], ["Si", 0.0216, 0.5352, 0.4189], ["Si", 0.2415, 0.7224, 0.4099], ["Si", 0.5217, 0.0287, 0.4155], ["Si", 0.745, 0.2145, 0.4137], ["Si", 0.478, 0.4607, 0.411], ["Si", 0.771, 0.7723, 0.4126], ["Si", 0.116, 0.3872, 0.3713], ["Si", 0.3673, 0.1297, 0.3768], ["Si", 0.1233, 0.8734, 0.3756], ["Si", 0.384, 0.6178, 0.3705], ["Si", 0.6317, 0.3627, 0.3737], ["Si", 0.8744, 0.1161, 0.3679], ["Si", 0.6221, 0.8788, 0.374], ["Si", 0.8766, 0.6256, 0.3732], ["Si", 0.0015, 0.2511, 0.3304], ["Si", 0.2491, 0.9996, 0.3329], ["Si", 0.0003, 0.7508, 0.331], ["Si", 0.2499, 0.4988, 0.3294], ["Si", 0.4978, 0.2461, 0.3315], ["Si", 0.745, 0.9957, 0.3288], ["Si", 0.5031, 0.7509, 0.3308], ["Si", 0.7499, 0.4989, 0.332], ["Si", 0.125, 0.125, 0.2888], ["Si", 0.375, 0.375, 0.2888], ["Si", 0.125, 0.625, 0.2888], ["Si", 0.375, 0.875, 0.2888], ["Si", 0.625, 0.125, 0.2888], ["Si", 0.875, 0.375, 0.2888], ["Si", 0.625, 0.625, 0.2888], ["Si", 0.875, 0.875, 0.2888], ["Si", 0.0, 0.0, 0.2476], ["Si", 0.25, 0.25, 0.2476], ["Si", 0.0, 0.5, 0.2476], ["Si", 0.25, 0.75, 0.2476], ["Si", 0.5, 0.0, 0.2476], ["Si", 0.75, 0.25, 0.2476], ["Si", 0.5, 0.5, 0.2476], ["Si", 0.75, 0.75, 0.2476], ["Si", 0.125, 0.375, 0.2063], ["Si", 0.375, 0.125, 0.2063], ["Si", 0.125, 0.875, 0.2063], ["Si", 0.375, 0.625, 0.2063], ["Si", 0.625, 0.375, 0.2063], ["Si", 0.875, 0.125, 0.2063], ["Si", 0.625, 0.875, 0.2063], ["Si", 0.875, 0.625, 0.2063], ["Si", 0.0, 0.25, 0.165], ["Si", 0.25, 0.0, 0.165], ["Si", 0.0, 0.75, 0.165], ["Si", 0.25, 0.5, 0.165], ["Si", 0.5, 0.25, 0.165], ["Si", 0.75, 0.0, 0.165], ["Si", 0.5, 0.75, 0.165], ["Si", 0.75, 0.5, 0.165], ["Si", 0.125, 0.125, 0.1238], ["Si", 0.375, 0.375, 0.1238], ["Si", 0.125, 0.625, 0.1238], ["Si", 0.375, 0.875, 0.1238], ["Si", 0.625, 0.125, 0.1238], ["Si", 0.875, 0.375, 0.1238], ["Si", 0.625, 0.625, 0.1238], ["Si", 0.875, 0.875, 0.1238], ["Si", 0.0019, 0.0049, 0.0813], ["Si", 0.2495, 0.2488, 0.0813], ["Si", 0.999, 0.5036, 0.0823], ["Si", 0.2468, 0.7504, 0.0813], ["Si", 0.4983, 0.0044, 0.0818], ["Si", 0.7493, 0.2489, 0.0804], ["Si", 0.501, 0.5014, 0.0821], ["Si", 0.7465, 0.749, 0.0831], ["Si", 0.1258, 0.3799, 0.0412], ["Si", 0.3743, 0.1266, 0.0376], ["Si", 0.1283, 0.883, 0.0389], ["Si", 0.377, 0.6264, 0.0402], ["Si", 0.6189, 0.3749, 0.039], ["Si", 0.8834, 0.1318, 0.0375], ["Si", 0.6244, 0.8762, 0.0423], ["Si", 0.868, 0.6251, 0.0408], ["Si", 0.9876, 0.2862, 0.9958], ["Si", 0.2744, 0.9836, 0.9941], ["Si", 0.9728, 0.7768, 0.0046], ["Si", 0.2726, 0.4806, 0.0001], ["Si", 0.4785, 0.27, 0.9954], ["Si", 0.7717, 0.979, 0.0033], ["Si", 0.4798, 0.7746, 0.0009], ["Si", 0.7652, 0.478, 0.9991], ["Ta", 0.1062, 0.5863, 0.7415], ["O", 0.9063, 0.1255, 0.8226], ["O", 0.427, 0.8069, 0.6177], ["Ta", 0.6064, 0.6114, 0.9186], ["O", 0.041, 0.0752, 0.6245], ["O", 0.1221, 0.9732, 0.8147], ["O", 0.1571, 0.7052, 0.6083], ["O", 0.6323, 0.1237, 0.4294], ["O", 0.8255, 0.5291, 0.5934], ["O", 0.5042, 0.7213, 0.5006], ["O", 0.7059, 0.5206, 0.9547], ["O", 0.4749, 0.9233, 0.5425], ["Y", 0.7369, 0.423, 0.812], ["Ta", 0.2703, 0.0029, 0.7878], ["Y", 0.4589, 0.9604, 0.6638], ["Ta", 0.4388, 0.7156, 0.7579], ["O", 0.5244, 0.0506, 0.7174], ["O", 0.2107, 0.1789, 0.6699], ["O", 0.8599, 0.3184, 0.7709], ["Ta", 0.4551, 0.4879, 0.8486], ["Ta", 0.1266, 0.0294, 0.6797], ["O", 0.537, 0.7111, 0.9601], ["O", 0.9158, 0.3853, 0.8525], ["O", 0.9743, 0.0029, 0.891], ["O", 0.8777, 0.7562, 0.6259], ["O", 0.0882, 0.5468, 0.7995], ["O", 0.7049, 0.7047, 0.4518], ["O", 0.5791, 0.1391, 0.7982], ["O", 0.0035, 0.4211, 0.4547], ["O", 0.8739, 0.3822, 0.9864], ["O", 0.617, 0.6669, 0.5923], ["O", 0.7006, 0.728, 0.8952], ["O", 0.9623, 0.6277, 0.4591], ["Ta", 0.44, 0.2009, 0.8306], ["O", 0.3384, 0.0529, 0.8465], ["O", 0.6523, 0.4365, 0.649], ["O", 0.4277, 0.7893, 0.7066], ["O", 0.9851, 0.6834, 0.8831], ["O", 0.3073, 0.7812, 0.4504], ["Ta", 0.5667, 0.8454, 0.5846], ["O", 0.1671, 0.2471, 0.4556], ["O", 0.4366, 0.5647, 0.9008], ["O", 0.4175, 0.6045, 0.8103], ["O", 0.3781, 0.8752, 0.9855], ["O", 0.0573, 0.2688, 0.9527], ["O", 0.3649, 0.8567, 0.7853], ["O", 0.7302, 0.828, 0.5547], ["Ta", 0.7755, 0.7039, 0.7669], ["O", 0.3608, 0.366, 0.9792], ["O", 0.8498, 0.3053, 0.6832], ["Ta", 0.9891, 0.5382, 0.8456], ["O", 0.4446, 0.5636, 0.6479], ["Ta", 0.0321, 0.2001, 0.5859], ["O", 0.1564, 0.6061, 0.4227], ["O", 0.7903, 0.588, 0.5188], ["O", 0.7809, 0.0837, 0.7416], ["O", 0.4235, 0.3742, 0.5984], ["O", 0.4926, 0.5561, 0.7302], ["Y", 0.8337, 0.8503, 0.8687], ["O", 0.0994, 0.6668, 0.6871], ["O", 0.5462, 0.2212, 0.9548], ["O", 0.1281, 0.5038, 0.8851], ["O", 0.0767, 0.4215, 0.7245], ["Y", 0.9437, 0.9995, 0.7715], ["O", 0.2661, 0.6395, 0.7443], ["O", 0.993, 0.902, 0.6903], ["Ta", 0.8238, 0.4323, 0.6403], ["O", 0.554, 0.5013, 0.453], ["O", 0.8392, 0.8468, 0.801], ["Ta", 0.4804, 0.5361, 0.5872], ["O", 0.3414, 0.6092, 0.5664], ["Ta", 0.6274, 0.152, 0.7439], ["Ta", 0.5196, 0.4449, 0.6896], ["O", 0.4646, 0.9723, 0.4586], ["O", 0.8708, 0.8746, 0.9865], ["O", 0.2468, 0.8217, 0.5275], ["O", 0.0202, 0.1383, 0.7242], ["O", 0.6008, 0.3127, 0.7213], ["O", 0.8353, 0.2478, 0.4527], ["O", 0.532, 0.1709, 0.878], ["Ta", 0.0002, 0.236, 0.4767], ["O", 0.186, 0.2701, 0.5939], ["O", 0.1172, 0.2005, 0.8766], ["O", 0.4171, 0.1238, 0.6253], ["O", 0.6271, 0.5072, 0.8657], ["O", 0.3479, 0.3429, 0.8597], ["O", 0.2332, 0.0367, 0.9502], ["Ta", 0.6598, 0.1239, 0.916], ["O", 0.9502, 0.3606, 0.5208], ["O", 0.195, 0.9952, 0.736], ["O", 0.034, 0.7141, 0.9636], ["O", 0.3661, 0.3731, 0.4279], ["Ta", 0.1265, 0.6565, 0.9203], ["O", 0.002, 0.0706, 0.4526], ["Y", 0.2094, 0.3393, 0.9172], ["O", 0.1337, 0.5423, 0.524], ["Ta", 0.9533, 0.2954, 0.7265], ["O", 0.6056, 0.7508, 0.7728], ["O", 0.2143, 0.7859, 0.9027], ["O", 0.7333, 0.542, 0.7593], ["Ta", 0.3269, 0.2584, 0.6315], ["O", 0.7036, 0.0361, 0.964], ["O", 0.8893, 0.5541, 0.6723], ["Ta", 0.8233, 0.6959, 0.5738], ["Y", 0.2927, 0.7113, 0.6586], ["O", 0.2448, 0.9221, 0.6615], ["O", 0.8681, 0.8783, 0.4284], ["O", 0.5629, 0.5042, 0.5374], ["Ta", 0.9304, 0.7398, 0.6812], ["O", 0.9826, 0.6952, 0.5481], ["O", 0.6192, 0.9508, 0.623], ["O", 0.5335, 0.3613, 0.8146], ["O", 0.7031, 0.9923, 0.8839], ["Ta", 0.177, 0.6858, 0.5543], ["Ta", 0.9473, 0.1669, 0.874], ["Ta", 0.3963, 0.8544, 0.4944], ["O", 0.9194, 0.31, 0.608], ["Ta", 0.627, 0.6011, 0.4912], ["O", 0.0234, 0.1496, 0.531], ["Ta", 0.9658, 0.5294, 0.5053], ["Y", 0.1877, 0.9905, 0.8884], ["O", 0.8004, 0.2186, 0.9045], ["O", 0.7819, 0.7632, 0.7112], ["O", 0.2121, 0.5313, 0.9565], ["O", 0.3376, 0.1665, 0.7822], ["O", 0.846, 0.6087, 0.8213], ["O", 0.3819, 0.3472, 0.6795], ["O", 0.963, 0.6881, 0.7467]]}, "definitions": "The barrier for holes is the channel's valence edge less the insulator's, and that for electrons is the insulator's conduction edge less the channel's. By our own rule, the glass's valence edge passes over one filled level for every 20 anions, which in oxides usually puts it 0.2 to 0.7 eV under the highest, and with nitrogen can put it further. Its conduction edge passes over up to as many empty levels that are spread over fewer than ten atoms.", "run_times": ["r²SCAN and HSE06 on the channel's crystal in our DFT code (8 atoms): 26 s on 16 vCPUs (Intel Xeon).", "melt, quench and vibrations of the glass with PET-MAD, 6 runs (99 atoms): 1,159 to 2,492 s each on 4 vCPUs (AMD EPYC, Intel Xeon).", "r²SCAN relaxation of the glass in our DFT code, 6 runs (99 atoms): 208 to 518 s each on 16 vCPUs (AMD EPYC, Intel Xeon).", "levels of the glass in our DFT code, once with HSE06 and twice with dielectric-dependent PBE0, 6 runs (99 atoms): 199 to 825 s each on 16 vCPUs (AMD EPYC, Intel Xeon).", "melt and quench of the insulator on the channel with PET-MAD, 10 runs (216 atoms): 879 to 1,238 s each on 16 vCPUs (AMD EPYC).", "r²SCAN relaxation of the stack in our DFT code, 10 runs (216 atoms): 100 to 479 s each on 16 vCPUs (Intel Xeon)."]}